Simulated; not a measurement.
{"formula": "PdHg4", "space_group": "Im-3m", "property": "optical response and colour of a metal", "method": {"name": "r²SCAN", "program": "dft", "known_error": "In our tests on 21 metals, its reflectance near 633 nm missed the measured one by 4 percentage points in the median, but by 19 to 28 in copper, TiN and AuAl₂, and in an earlier test by 38 in VN."}, "notes": ["The spectrum is that of independent particles, without local fields or spin–orbit coupling. The free electrons' damping isn't calculated, but taken as 0.1 eV. The transitions between bands are smeared by 0.1 eV, and their lifetimes, which would smooth peaks and dips, are left out.", "A reflectance is a flat surface's at normal incidence, and the colour is that of its mirror reflection in daylight. They and ε are means over polarisations. The film is free-standing and has that mean ε, and the sunlight is AM1.5G. The sphere is far smaller than the wavelength, and a value for a range is a mean over photon energy.", "The lowest plasmon is taken as the first energy at which ε₁ rises through zero with an ε₂ under 2, or under 5 if that zero is sharp. The strongest peak of energy loss can lie far higher. Over 8 eV ε₁ often grazes zero, so the plasmon can be many eV wide, and another zero could have counted. Its energy hasn't been tested against measurement."], "values": {"unscreened_plasma_energy_of_free_electrons_eV": 4.11, "lowest_plasmon_eV": 8.65, "interband_onset_eV": null, "reflectance_percent": {"450 nm": 50, "550 nm": 62, "633 nm": 72, "650 nm": 73}, "permittivity_at_633_nm": {"ε1": -13, "ε2": 11}, "interband_ε2": {"0.5 eV": 42, "0.75 eV": 50, "1 eV": 54, "1.25 eV": 52, "1.5 eV": 28, "2 eV": 10, "3 eV": 7.0, "5 eV": 4.6}, "plasmonic_quality_−ε1/ε2_at_633_nm": 1.1, "colour_CIELAB": {"L*": 83, "a*": 3, "b*": 12, "C*": 12}, "sunlight_absorbed_by_an_opaque_piece_percent": 34, "daylight_through_a_10_nm_film_percent": 38, "absorption_of_a_small_sphere_in_water_um2_per_um3": {"400 to 700 nm": 28, "700 to 1350 nm": 3.3}, "mean_interband_ε2_from_800_to_2500_nm": 47}, "structure": {"cell": {"a": 6.282}, "sites": [["Pd", "2a", 0, 0, 0], ["Hg", "8c", 0.25, 0.25, 0.25]], "relaxed_in": "r²SCAN", "starting_structure": "a calculated one, made by putting other elements into a structure from the Materials Project or the Crystallography Open Database and relaxing it with the learned potential PET-OMat"}, "ground_state": {"method": "r²SCAN", "program": "dft", "energy_above_hull_meV_per_atom": 0, "magnetic_order": "none"}, "notes_on_the_results": {"notes": ["The mean ε₁ first rises through zero at 0.62 eV, but with an ε₂ of 51 that is too damped to count as a plasmon. The lowest zero that is sharp, or has little loss, is the plasmon at 8.65 eV.", "Up to 8 eV, the mean ε₂ of the transitions between bands has a local peak of 56 at 1.1 eV. It is already over 1 at 0.3 eV, the lowest energy that is looked at, so no onset is given. A clear window, in which it stays under 1 just above the plasmon, is looked for only where the plasmon lies under 5 eV.", "The absorption of a small sphere of it in water has no strong, clear peak between 0.5 and 5 eV, but rises to 112 μm² per μm³ by 5 eV. The sphere's plasmon needs ε₁ near −3.5 and a small ε₂."]}, "run_times": {"this_property": ["r²SCAN single point with independent-particle optics (5 atoms, 8×8×8 k-mesh, 91 bands, k·p interpolation between the k-points): 47 s on 4 vCPUs (Intel Xeon)."]}}